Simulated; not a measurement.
{"formula": "ZnSnGe2O6", "space_group": "C2/c", "property": "orbital make-up of the electronic states", "method": {"name": "r²SCAN, with Löwdin's projections of the states", "program": "our DFT code", "known_error": "In our tests on 61 crystals, our DFT code and VASP agreed within 0.05 eV on a centre and 1 point on a share nine times in ten, but another choice of orbitals often changes a share by 10 to 60% of itself, and typically moves a centre by 0.1 eV, or by 0.3 for an early metal's d and 0.7 for a metal's p."}, "notes": ["Our DFT code projects the states on free atoms' orbitals, made orthogonal by Löwdin's method, and our own script averages over energy, so counts and shares are approximate.", "A shell's centre is the mean energy of the middle 80% of its filled states, over all its element's atoms, and its marks are the means around their 10% and 90% points. Its count includes its share of the bonds, so a formally empty shell has one too.", "What a shell has below the lowest energy that is counted, as in the 2s bands of N, O and F, is left out, so its count can be short.", "In our tests against measurement (in arXiv:1505.05245 and arXiv:2007.11150), r²SCAN put the d states of Zn and Cd 1.6 to 3.2 eV too high.", "Energies are from the valence-band top, and states are counted down to −12 eV, or −17 for Zn 3d, Sn 5s and Ge 4s. A shell may have gaps between its marks, so its centre is a mean and needn't be a level. Weight in a distant band can pull a mark far out, and the centre too.", "The shares of the highest filled and the lowest empty state are means over any states that are degenerate with them. Those within 0.3 eV can differ, since a flatter band nearby can outweigh that state.", "The rest of the states lies in shells that aren't named, such as most elements' outer s, or in no orbital, as between the atoms. Most metals' empty p shells aren't projected on, so their neighbours' counts and shares take in part of that weight.", "These states are calculated without spin–orbit coupling, which would split Sn 5p.", "The remaining notes are on the crystal's structure and ground state.", "The gap in r²SCAN is typically 20 to 30% too narrow, by our tests."], "caution": "The crystal's structure or ground state is in some doubt; see the notes after the results.", "values": {"filled_shells": {"Zn 3d": {"electrons_per_atom": 9.9, "centre_eV": -5.42, "lower_mark_eV": -6.6, "upper_mark_eV": -3.2}, "Sn 5s": {"electrons_per_atom": 1.6, "centre_eV": -3.69, "lower_mark_eV": -8.1, "upper_mark_eV": -0.2}, "Sn 5p": {"electrons_per_atom": 1.1, "centre_eV": -3.32, "lower_mark_eV": -6.4, "upper_mark_eV": -0.3}, "Ge 4s": {"electrons_per_atom": 0.5, "centre_eV": -8.94, "lower_mark_eV": -10.3, "upper_mark_eV": -5.2}, "Ge 4p": {"electrons_per_atom": 1.0, "centre_eV": -5.55, "lower_mark_eV": -7.8, "upper_mark_eV": -3.1}, "O 2p": {"electrons_per_atom": 5.1, "centre_eV": -3.88, "lower_mark_eV": -7.5, "upper_mark_eV": -1.9}}, "shares_within_0.3_eV_of_the_valence_band_top_percent": {"Sn 5s": 40, "O 2p": 39, "Sn 5p": 13, "Ge 4p": 2, "Zn 3d": 1, "Ge 4s": 1, "the rest": 4}, "shares_within_0.3_eV_of_the_conduction_band_bottom_percent": {"Sn 5p": 31, "Ge 4s": 24, "O 2p": 16, "Ge 4p": 5, "Sn 5s": 1, "the rest": 24}, "shares_of_the_highest_filled_state_percent": {"Sn 5s": 44, "O 2p": 36, "Sn 5p": 13, "Ge 4p": 2, "Zn 3d": 1, "the rest": 4}, "shares_of_the_lowest_empty_state_percent": {"Sn 5p": 36, "Ge 4s": 22, "O 2p": 15, "Ge 4p": 5, "the rest": 22}}, "structure": {"cell": {"a": 10.976, "b": 10.088, "c": 5.618, "beta": 109.68}, "sites": [["Zn", "4e", 0, 0.2817, 0.25], ["Sn", "4e", 0, 0.8534, 0.25], ["Ge", "8f", 0.2249, 0.4036, 0.7038], ["O", "8f", 0.0854, 0.3047, 0.6101], ["O", "8f", 0.1367, 0.1874, 0.1521], ["O", "8f", 0.2114, 0.5337, 0.9012]], "relaxed_in": "r²SCAN", "starting_structure": "a calculated one from the Materials Project"}, "ground_state": {"method": "r²SCAN", "program": "our DFT code", "energy_above_hull_meV_per_atom": 106, "magnetic_order": "none"}, "notes_on_the_results": {"notes": ["The remaining notes are on the crystal's structure and ground state.", "The crystal's relaxation moved far from the starting structure.", "Learned potentials relaxed some other structures of this formula and put them higher, and DFT didn't calculate them, so one may still be lower."]}, "run_times": {"this_property": ["Our DFT code, r²SCAN single point with density of states (20 atoms, 80 k-points, 704-point k-mesh for the density of states): 33 s on 16 vCPUs (AMD EPYC)."]}}